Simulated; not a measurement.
{"material": "amorphous Ta₂O₅ on SiGe", "family": "amorphous insulators on silicon, germanium and other cubic channels", "design": {"channel": "SiGe", "host": "Ta", "guest": null, "share": 0.1, "nitrogen": 0}, "what": "one periodic stack of amorphous Ta₂O₅ and SiGe(001), with two interfaces", "formula": "Ta32Ge44O96Si44", "method": "A stack is periodic, with two abrupt interfaces on SiGe(001), and has no native oxide, interlayer, hydrogen or fixed charge. The insulator has just enough extra anions to take the electrons of the faces' cut bonds. The channel is an unstrained, ordered cell of eight atoms, and not a random alloy. The insulator was melted and quenched between the faces by the learned potential PET-MAD, with every mass set to 25 u, under restraints that keep the channel whole, its back bonds free of anions, the anions apart and the film unpolarised. Then r²SCAN relaxed it for up to about eight steps at one k-point, with the channel's inner planes held, and lined up the two sides by the potentials at their atoms. The insulator's edges are medians over 6 cells of the glass alone, which PET-MAD quenched and r²SCAN relaxed. They are from PBE0 with 1/ε∞ of exact exchange, in one snapshot of PET-MAD's zero-point and 300 K vibrations. The channel's edges are HSE06's at r²SCAN's lattice, with the valence edge raised as spin–orbit coupling raises r²SCAN's. The code is our DFT code, but for the channel's lattice and spin–orbit shift and the glass's ε∞, which are VASP's.", "check_against_measurements": {"summary": "This method failed its check, against internal photoemission from one group on 12 channels and photoemission from seven groups on silicon. Between channels, a change in the insulator's conduction edge over the channel's valence edge was 0.68 eV off (root mean square), where 0.5 was allowed and predicting no change gives 0.70. A change of insulator was 0.69 eV off for electrons, against 0.64, and 0.87 for holes, against 0.92. Without silica, both were about twice as far off as predicting no change. Against internal photoemission, the conduction edges of insulators other than silica lay 0.5 eV too low on silicon, on average, and 0.5 eV too high on germanium. Barriers for holes were 0.7 eV too high on average, and Al₂O₃'s and HfO₂'s on silicon 0.9 to 2.3 eV too high. Nine of the alloy channels weren't compared, SiGe among them. The channel's gap, which the barrier for electrons subtracts, is unchecked, as are the density, the permittivity and the bonds.", "properties": {}}, "caveats": ["The potential feels no long-range field, and it sets where the ions near the interface end up, and so the interface's dipole. Melting eight pairs again in r²SCAN moved their mean barriers by up to 0.7 eV, and the standard errors leave that out.", "A stack has a gap if r²SCAN gives it over 0.3 eV at its one k-point. The others are averaged in, and the mean is unsound if they are the majority.", "By our own rule, a cell is partly crystallised if its cations' strongest Bragg peak is over half a perfect crystal's. Glassy ones have 0.15 to 0.4 of it, and some lie between.", "The hybrid's gaps of these glasses can miss those of real films by about 2 eV either way. Silica's is 9.9 eV against a measured 8.9 (Afanas'ev and Stesmans, 2000)."], "this_stack": {"electron_barrier_ev": 0.878, "hole_barrier_ev": 3.921, "r2scan_gap_at_one_k_point_ev": 0.81}, "mean_of_all_stacks": {"electron_barrier_ev": 0.824, "hole_barrier_ev": 3.975, "percent_with_a_gap": 80.0}, "partly_crystallised": false, "strongest_bragg_peak_of_the_cations": 0.342, "mean_atom_of_the_channel_faces": {"bonds_to_insulator_anions": 2.125, "bonds_to_insulator_cations": 0.0, "bonds_along_the_face": 0.0, "share_with_under_four_bonds": 0.062}, "largest_force_left_ev_angstrom": 0.11, "quench_ps": 13.8, "structure_from_learned_potential": {"lattice_angstrom": [[11.106, 0.0, 0.0], [0.0, 11.106, 0.0], [0.0, 0.0, 32.284]], "sites_fractional": [["Si", 0.0422, 0.0193, 0.4306], ["Ge", 0.2402, 0.2411, 0.4296], ["Si", 0.0531, 0.5111, 0.4488], ["Ge", 0.2301, 0.7165, 0.4133], ["Si", 0.5438, 0.0397, 0.4362], ["Ge", 0.7547, 0.2363, 0.4096], ["Si", 0.5722, 0.5042, 0.4546], ["Ge", 0.7404, 0.7263, 0.4256], ["Si", 0.1137, 0.3821, 0.3907], ["Ge", 0.3892, 0.1265, 0.3909], ["Si", 0.126, 0.8801, 0.3833], ["Ge", 0.4011, 0.5991, 0.3897], ["Si", 0.616, 0.3911, 0.3889], ["Ge", 0.8987, 0.1043, 0.3808], ["Si", 0.619, 0.8785, 0.3911], ["Ge", 0.8947, 0.6079, 0.3879], ["Si", 0.0077, 0.2536, 0.3436], ["Ge", 0.2572, 0.0067, 0.3445], ["Si", 0.9992, 0.7494, 0.3438], ["Ge", 0.2443, 0.5012, 0.3457], ["Si", 0.5036, 0.2554, 0.3458], ["Ge", 0.7448, 0.9924, 0.3437], ["Si", 0.4997, 0.7507, 0.3462], ["Ge", 0.7483, 0.5059, 0.3442], ["Si", 0.1223, 0.125, 0.301], ["Ge", 0.3778, 0.375, 0.301], ["Si", 0.1223, 0.625, 0.301], ["Ge", 0.3778, 0.875, 0.301], ["Si", 0.6223, 0.125, 0.301], ["Ge", 0.8778, 0.375, 0.301], ["Si", 0.6223, 0.625, 0.301], ["Ge", 0.8778, 0.875, 0.301], ["Si", 0.0027, 0.0, 0.258], ["Ge", 0.2472, 0.25, 0.258], ["Si", 0.0027, 0.5, 0.258], ["Ge", 0.2472, 0.75, 0.258], ["Si", 0.5027, 0.0, 0.258], ["Ge", 0.7472, 0.25, 0.258], ["Si", 0.5027, 0.5, 0.258], ["Ge", 0.7472, 0.75, 0.258], ["Si", 0.1223, 0.375, 0.215], ["Ge", 0.3778, 0.125, 0.215], ["Si", 0.1223, 0.875, 0.215], ["Ge", 0.3778, 0.625, 0.215], ["Si", 0.6223, 0.375, 0.215], ["Ge", 0.8778, 0.125, 0.215], ["Si", 0.6223, 0.875, 0.215], ["Ge", 0.8778, 0.625, 0.215], ["Si", 0.0027, 0.25, 0.172], ["Ge", 0.2472, 0.0, 0.172], ["Si", 0.0027, 0.75, 0.172], ["Ge", 0.2472, 0.5, 0.172], ["Si", 0.5027, 0.25, 0.172], ["Ge", 0.7472, 0.0, 0.172], ["Si", 0.5027, 0.75, 0.172], ["Ge", 0.7472, 0.5, 0.172], ["Si", 0.1223, 0.125, 0.129], ["Ge", 0.3778, 0.375, 0.129], ["Si", 0.1223, 0.625, 0.129], ["Ge", 0.3778, 0.875, 0.129], ["Si", 0.6223, 0.125, 0.129], ["Ge", 0.8778, 0.375, 0.129], ["Si", 0.6223, 0.625, 0.129], ["Ge", 0.8778, 0.875, 0.129], ["Si", 0.0006, 0.0075, 0.0865], ["Ge", 0.2464, 0.2443, 0.0836], ["Si", 0.0071, 0.4981, 0.0846], ["Ge", 0.2486, 0.7478, 0.0849], ["Si", 0.5022, 0.0023, 0.085], ["Ge", 0.7472, 0.2452, 0.0883], ["Si", 0.4975, 0.5118, 0.0873], ["Ge", 0.7428, 0.7499, 0.0857], ["Si", 0.1143, 0.3612, 0.0394], ["Ge", 0.384, 0.1287, 0.0385], ["Si", 0.1255, 0.8849, 0.046], ["Ge", 0.3855, 0.6346, 0.0386], ["Si", 0.6186, 0.3772, 0.0524], ["Ge", 0.8706, 0.1254, 0.0427], ["Si", 0.6018, 0.8607, 0.0433], ["Ge", 0.8833, 0.6297, 0.0441], ["Si", 0.9608, 0.2629, 0.9954], ["Ge", 0.2637, 0.9821, 0.9965], ["Si", 0.9799, 0.7892, 0.0065], ["Ge", 0.2739, 0.4694, 0.0039], ["Si", 0.4982, 0.2845, 0.0035], ["Ge", 0.7517, 0.9724, 0.0053], ["Si", 0.4606, 0.7633, 0.9791], ["Ge", 0.7653, 0.4711, 0.0102], ["O", 0.8614, 0.2841, 0.4494], ["O", 0.3616, 0.8496, 0.7892], ["O", 0.8253, 0.8001, 0.8202], ["O", 0.3438, 0.6624, 0.6974], ["O", 0.0353, 0.7643, 0.6024], ["O", 0.235, 0.4176, 0.8793], ["Ta", 0.7465, 0.172, 0.8336], ["O", 0.0166, 0.5085, 0.9083], ["O", 0.6008, 0.7757, 0.9595], ["Ta", 0.7057, 0.1208, 0.6318], ["Ta", 0.7049, 0.7591, 0.7821], ["O", 0.7104, 0.3764, 0.7426], ["Ta", 0.4439, 0.239, 0.793], ["O", 0.7278, 0.2236, 0.5137], ["O", 0.3972, 0.3748, 0.9833], ["O", 0.8365, 0.0196, 0.6243], ["Ta", 0.5952, 0.142, 0.5298], ["O", 0.9696, 0.7849, 0.8798], ["O", 0.1317, 0.4617, 0.8087], ["O", 0.602, 0.8908, 0.8054], ["Ta", 0.6689, 0.5928, 0.6393], ["O", 0.8538, 0.6672, 0.9351], ["O", 0.2099, 0.2551, 0.9393], ["Ta", 0.271, 0.7534, 0.8335], ["O", 0.9134, 0.3511, 0.5431], ["O", 0.7789, 0.5182, 0.5986], ["O", 0.9414, 0.4331, 0.7465], ["O", 0.6059, 0.2425, 0.9719], ["O", 0.6691, 0.5168, 0.967], ["Ta", 0.9604, 0.9086, 0.8358], ["O", 0.9328, 0.3991, 0.6576], ["O", 0.4884, 0.267, 0.7327], ["O", 0.6728, 0.4516, 0.4878], ["O", 0.7967, 0.5902, 0.68], ["O", 0.1903, 0.677, 0.8878], ["Ta", 0.8971, 0.8545, 0.6185], ["O", 0.7915, 0.2566, 0.6072], ["O", 0.1254, 0.8259, 0.8253], ["O", 0.224, 0.5245, 0.9549], ["O", 0.144, 0.4493, 0.482], ["O", 0.8773, 0.8946, 0.5566], ["Ta", 0.3279, 0.559, 0.9092], ["O", 0.6142, 0.1697, 0.799], ["Ta", 0.824, 0.3762, 0.495], ["Ta", 0.3012, 0.4464, 0.5072], ["O", 0.8482, 0.2687, 0.8048], ["O", 0.5731, 0.6541, 0.8064], ["O", 0.4587, 0.4554, 0.8975], ["Ta", 0.6163, 0.3196, 0.7013], ["O", 0.3107, 0.2955, 0.4758], ["O", 0.9843, 0.6746, 0.7314], ["O", 0.1378, 0.1198, 0.4451], ["Ta", 0.9285, 0.8303, 0.5074], ["O", 0.8664, 0.3703, 0.9843], ["Ta", 0.4759, 0.9596, 0.8328], ["Ta", 0.2706, 0.4559, 0.7772], ["O", 0.0288, 0.26, 0.875], ["Ta", 0.0294, 0.6765, 0.9161], ["O", 0.5665, 0.0336, 0.8752], ["Ta", 0.9448, 0.5287, 0.7003], ["O", 0.5039, 0.261, 0.5523], ["O", 0.9155, 0.4779, 0.8348], ["Ta", 0.1061, 0.1266, 0.9145], ["O", 0.3787, 0.8829, 0.9764], ["Ta", 0.5417, 0.8486, 0.6829], ["O", 0.5529, 0.506, 0.5974], ["O", 0.0652, 0.7404, 0.9683], ["O", 0.5215, 0.0387, 0.4872], ["Ta", 0.261, 0.5444, 0.6674], ["O", 0.2812, 0.2842, 0.7808], ["O", 0.5975, 0.4746, 0.6744], ["O", 0.9864, 0.9428, 0.7778], ["Ta", 0.6103, 0.1341, 0.9248], ["O", 0.9236, 0.5053, 0.4738], ["O", 0.2488, 0.4556, 0.7209], ["O", 0.6958, 0.0193, 0.9547], ["O", 0.6373, 0.6166, 0.8821], ["O", 0.5505, 0.719, 0.6452], ["O", 0.7132, 0.2237, 0.8897], ["O", 0.2452, 0.6308, 0.6158], ["O", 0.4448, 0.5035, 0.4808], ["O", 0.1557, 0.8422, 0.7281], ["O", 0.3977, 0.0764, 0.8002], ["O", 0.0941, 0.558, 0.6722], ["Ta", 0.8123, 0.4427, 0.7899], ["O", 0.3282, 0.3882, 0.5603], ["O", 0.3698, 0.8626, 0.8651], ["O", 0.1792, 0.0128, 0.9507], ["O", 0.961, 0.8813, 0.6734], ["O", 0.6138, 0.6402, 0.4441], ["O", 0.3469, 0.4133, 0.6429], ["O", 0.0312, 0.014, 0.8767], ["O", 0.9876, 0.1821, 0.9548], ["O", 0.7739, 0.6015, 0.7727], ["O", 0.9946, 0.9505, 0.4728], ["O", 0.4379, 0.4445, 0.7951], ["O", 0.6661, 0.4253, 0.8252], ["O", 0.802, 0.8357, 0.7389], ["Ta", 0.5374, 0.5263, 0.8404], ["O", 0.8262, 0.0282, 0.8368], ["Ta", 0.6906, 0.6504, 0.9343], ["O", 0.4138, 0.6718, 0.9416], ["O", 0.7723, 0.7509, 0.6233], ["O", 0.7996, 0.7761, 0.4764], ["O", 0.6313, 0.0627, 0.5782], ["O", 0.6547, 0.1339, 0.4352], ["Ta", 0.969, 0.8411, 0.73], ["Ta", 0.1238, 0.6342, 0.5738], ["Ta", 0.4624, 0.3696, 0.6013], ["O", 0.3884, 0.8956, 0.6996], ["O", 0.2417, 0.5978, 0.5325], ["O", 0.4409, 0.1643, 0.9274], ["O", 0.5526, 0.259, 0.6353], ["O", 0.8735, 0.8751, 0.9886], ["O", 0.5878, 0.7787, 0.7311], ["O", 0.3738, 0.6154, 0.8513], ["Ta", 0.3034, 0.7856, 0.7379], ["O", 0.0321, 0.7125, 0.5241], ["O", 0.2679, 0.6497, 0.7787], ["O", 0.6163, 0.9837, 0.6613], ["O", 0.4457, 0.271, 0.8496], ["Ta", 0.8893, 0.3963, 0.6013], ["Ta", 0.3308, 0.2655, 0.8979], ["Ta", 0.0579, 0.4145, 0.8616], ["O", 0.0377, 0.4991, 0.5863], ["O", 0.7196, 0.1913, 0.6859], ["O", 0.1062, 0.6481, 0.4406], ["O", 0.2435, 0.1453, 0.8727]]}, "structure_after_r2scan": {"lattice_angstrom": [[11.106, 0.0, 0.0], [0.0, 11.106, 0.0], [0.0, 0.0, 32.284]], "sites_fractional": [["Si", 0.0462, 0.0132, 0.4277], ["Ge", 0.2437, 0.2315, 0.4284], ["Si", 0.0609, 0.5062, 0.4438], ["Ge", 0.238, 0.7093, 0.4118], ["Si", 0.5444, 0.0334, 0.4364], ["Ge", 0.7577, 0.2254, 0.4126], ["Si", 0.5907, 0.4906, 0.4548], ["Ge", 0.7422, 0.7194, 0.4249], ["Si", 0.1199, 0.3727, 0.39], ["Ge", 0.3935, 0.1213, 0.3902], ["Si", 0.1317, 0.8733, 0.3822], ["Ge", 0.406, 0.5899, 0.3884], ["Si", 0.626, 0.382, 0.3903], ["Ge", 0.8972, 0.0979, 0.3803], ["Si", 0.6223, 0.8738, 0.3922], ["Ge", 0.8957, 0.604, 0.388], ["Si", 0.0048, 0.2508, 0.3434], ["Ge", 0.2571, 0.0051, 0.3436], ["Si", 0.9973, 0.7474, 0.3435], ["Ge", 0.2423, 0.4986, 0.3449], ["Si", 0.5052, 0.2549, 0.3459], ["Ge", 0.7422, 0.989, 0.3432], ["Si", 0.4985, 0.7494, 0.346], ["Ge", 0.748, 0.5033, 0.3441], ["Si", 0.1223, 0.125, 0.301], ["Ge", 0.3778, 0.375, 0.301], ["Si", 0.1223, 0.625, 0.301], ["Ge", 0.3778, 0.875, 0.301], ["Si", 0.6223, 0.125, 0.301], ["Ge", 0.8778, 0.375, 0.301], ["Si", 0.6223, 0.625, 0.301], ["Ge", 0.8778, 0.875, 0.301], ["Si", 0.0027, 0.0, 0.258], ["Ge", 0.2472, 0.25, 0.258], ["Si", 0.0027, 0.5, 0.258], ["Ge", 0.2472, 0.75, 0.258], ["Si", 0.5027, 0.0, 0.258], ["Ge", 0.7472, 0.25, 0.258], ["Si", 0.5027, 0.5, 0.258], ["Ge", 0.7472, 0.75, 0.258], ["Si", 0.1223, 0.375, 0.215], ["Ge", 0.3778, 0.125, 0.215], ["Si", 0.1223, 0.875, 0.215], ["Ge", 0.3778, 0.625, 0.215], ["Si", 0.6223, 0.375, 0.215], ["Ge", 0.8778, 0.125, 0.215], ["Si", 0.6223, 0.875, 0.215], ["Ge", 0.8778, 0.625, 0.215], ["Si", 0.0027, 0.25, 0.172], ["Ge", 0.2472, 0.0, 0.172], ["Si", 0.0027, 0.75, 0.172], ["Ge", 0.2472, 0.5, 0.172], ["Si", 0.5027, 0.25, 0.172], ["Ge", 0.7472, 0.0, 0.172], ["Si", 0.5027, 0.75, 0.172], ["Ge", 0.7472, 0.5, 0.172], ["Si", 0.1223, 0.125, 0.129], ["Ge", 0.3778, 0.375, 0.129], ["Si", 0.1223, 0.625, 0.129], ["Ge", 0.3778, 0.875, 0.129], ["Si", 0.6223, 0.125, 0.129], ["Ge", 0.8778, 0.375, 0.129], ["Si", 0.6223, 0.625, 0.129], ["Ge", 0.8778, 0.875, 0.129], ["Si", 0.0024, 0.0047, 0.0859], ["Ge", 0.2477, 0.2424, 0.084], ["Si", 0.0064, 0.4969, 0.0849], ["Ge", 0.2496, 0.7477, 0.0847], ["Si", 0.5036, 0.9985, 0.085], ["Ge", 0.7513, 0.2423, 0.0886], ["Si", 0.5001, 0.5091, 0.087], ["Ge", 0.7431, 0.7488, 0.0853], ["Si", 0.1127, 0.3582, 0.0402], ["Ge", 0.3836, 0.1223, 0.0388], ["Si", 0.1254, 0.8813, 0.044], ["Ge", 0.3843, 0.6307, 0.0387], ["Si", 0.6227, 0.3731, 0.0523], ["Ge", 0.872, 0.1217, 0.0414], ["Si", 0.6013, 0.8576, 0.0417], ["Ge", 0.8818, 0.6261, 0.0431], ["Si", 0.9664, 0.2591, 0.9955], ["Ge", 0.2653, 0.9784, 0.9948], ["Si", 0.9779, 0.7844, 0.0054], ["Ge", 0.2699, 0.4677, 0.0068], ["Si", 0.4982, 0.2783, 0.0056], ["Ge", 0.7516, 0.9689, 0.005], ["Si", 0.4655, 0.7594, 0.9824], ["Ge", 0.7677, 0.4654, 0.0093], ["O", 0.8779, 0.2716, 0.4488], ["O", 0.3717, 0.8449, 0.7858], ["O", 0.8389, 0.8026, 0.8137], ["O", 0.3603, 0.6501, 0.6965], ["O", 0.0515, 0.7665, 0.5984], ["O", 0.2245, 0.423, 0.8781], ["Ta", 0.755, 0.1734, 0.8314], ["O", 0.012, 0.5116, 0.904], ["O", 0.603, 0.7632, 0.9586], ["Ta", 0.7119, 0.1146, 0.6256], ["Ta", 0.7195, 0.7661, 0.7753], ["O", 0.7258, 0.3688, 0.7364], ["Ta", 0.45, 0.2415, 0.7905], ["O", 0.7499, 0.2153, 0.5147], ["O", 0.3934, 0.3699, 0.9906], ["O", 0.8425, 0.013, 0.6198], ["Ta", 0.6066, 0.1391, 0.5225], ["O", 0.9721, 0.7958, 0.8765], ["O", 0.135, 0.4487, 0.8044], ["O", 0.6127, 0.8914, 0.8006], ["Ta", 0.684, 0.5817, 0.6323], ["O", 0.8432, 0.6678, 0.926], ["O", 0.2204, 0.2575, 0.9387], ["Ta", 0.2777, 0.7438, 0.8316], ["O", 0.9418, 0.3329, 0.542], ["O", 0.7982, 0.5066, 0.5926], ["O", 0.9528, 0.4351, 0.7422], ["O", 0.5965, 0.236, 0.9703], ["O", 0.675, 0.5086, 0.9649], ["Ta", 0.9742, 0.9132, 0.8311], ["O", 0.9623, 0.3903, 0.6533], ["O", 0.5, 0.2651, 0.7307], ["O", 0.6935, 0.4404, 0.4875], ["O", 0.8127, 0.578, 0.6736], ["O", 0.1881, 0.6756, 0.8848], ["Ta", 0.9094, 0.8488, 0.6132], ["O", 0.8039, 0.2526, 0.6062], ["O", 0.1364, 0.8241, 0.8229], ["O", 0.2198, 0.5224, 0.9568], ["O", 0.1676, 0.4551, 0.4749], ["O", 0.887, 0.8862, 0.5527], ["Ta", 0.3207, 0.5592, 0.9118], ["O", 0.6193, 0.1716, 0.7982], ["Ta", 0.8441, 0.3621, 0.4947], ["Ta", 0.3139, 0.4329, 0.5038], ["O", 0.8544, 0.2737, 0.803], ["O", 0.5766, 0.6616, 0.7993], ["O", 0.4287, 0.4311, 0.9113], ["Ta", 0.6266, 0.3107, 0.697], ["O", 0.3124, 0.2786, 0.4763], ["O", 0.9886, 0.674, 0.7264], ["O", 0.1382, 0.1149, 0.4441], ["Ta", 0.9379, 0.8214, 0.5035], ["O", 0.8694, 0.3644, 0.9839], ["Ta", 0.4851, 0.9547, 0.8296], ["Ta", 0.2668, 0.4501, 0.7699], ["O", 0.0221, 0.2632, 0.875], ["Ta", 0.02, 0.6789, 0.9121], ["O", 0.5734, 0.0257, 0.8728], ["Ta", 0.9619, 0.5245, 0.694], ["O", 0.5213, 0.2632, 0.5453], ["O", 0.9199, 0.4871, 0.8293], ["Ta", 0.1164, 0.1302, 0.9113], ["O", 0.3812, 0.8781, 0.9765], ["Ta", 0.5483, 0.8401, 0.6754], ["O", 0.5679, 0.4981, 0.5911], ["O", 0.055, 0.7329, 0.9654], ["O", 0.5145, 0.0245, 0.4866], ["Ta", 0.273, 0.546, 0.6619], ["O", 0.289, 0.2805, 0.7742], ["O", 0.6161, 0.4638, 0.6679], ["O", 0.0013, 0.9417, 0.7729], ["Ta", 0.6138, 0.131, 0.923], ["O", 0.9422, 0.4916, 0.474], ["O", 0.2327, 0.4524, 0.7143], ["O", 0.6966, 0.0169, 0.9538], ["O", 0.6146, 0.5919, 0.8801], ["O", 0.564, 0.7052, 0.6398], ["O", 0.7168, 0.2201, 0.8874], ["O", 0.2626, 0.6379, 0.6125], ["O", 0.462, 0.4829, 0.48], ["O", 0.1676, 0.8342, 0.7247], ["O", 0.4047, 0.0793, 0.8012], ["O", 0.1044, 0.5731, 0.6653], ["Ta", 0.8225, 0.4455, 0.7841], ["O", 0.3333, 0.3761, 0.5586], ["O", 0.3816, 0.8522, 0.8613], ["O", 0.1908, 0.0142, 0.9467], ["O", 0.9746, 0.8817, 0.6685], ["O", 0.6199, 0.6302, 0.4453], ["O", 0.3635, 0.4158, 0.6395], ["O", 0.0435, 0.0196, 0.8714], ["O", 0.0015, 0.1821, 0.9547], ["O", 0.7772, 0.6046, 0.7673], ["O", 0.9956, 0.9464, 0.4699], ["O", 0.4373, 0.4537, 0.7845], ["O", 0.6693, 0.4312, 0.8163], ["O", 0.8142, 0.8436, 0.7336], ["Ta", 0.5378, 0.5318, 0.8289], ["O", 0.8364, 0.0304, 0.8323], ["Ta", 0.6816, 0.6381, 0.9302], ["O", 0.4118, 0.6686, 0.9433], ["O", 0.7881, 0.7403, 0.6188], ["O", 0.8063, 0.7619, 0.476], ["O", 0.636, 0.0632, 0.5724], ["O", 0.6515, 0.1368, 0.4444], ["Ta", 0.9829, 0.8402, 0.7245], ["Ta", 0.1398, 0.6332, 0.5691], ["Ta", 0.473, 0.3637, 0.5958], ["O", 0.3947, 0.8844, 0.694], ["O", 0.2588, 0.5883, 0.5308], ["O", 0.4444, 0.1597, 0.9203], ["O", 0.5579, 0.2495, 0.6297], ["O", 0.8724, 0.8713, 0.9877], ["O", 0.6025, 0.7823, 0.7243], ["O", 0.3792, 0.6022, 0.8515], ["Ta", 0.3161, 0.7801, 0.7348], ["O", 0.0489, 0.7097, 0.521], ["O", 0.2734, 0.645, 0.777], ["O", 0.6193, 0.9753, 0.6537], ["O", 0.448, 0.3012, 0.8443], ["Ta", 0.9104, 0.3862, 0.5976], ["Ta", 0.3381, 0.2771, 0.8982], ["Ta", 0.0586, 0.4138, 0.8586], ["O", 0.0541, 0.4993, 0.5825], ["O", 0.7208, 0.177, 0.6817], ["O", 0.1065, 0.6469, 0.4363], ["O", 0.2423, 0.162, 0.8691]]}, "definitions": "The barrier for holes is the channel's valence edge less the insulator's, and that for electrons is the insulator's conduction edge less the channel's. By our own rule, the glass's valence edge passes over one filled level for every 20 anions, which in oxides usually puts it 0.2 to 0.7 eV under the highest, and with nitrogen can put it further. Its conduction edge passes over up to as many empty levels that are spread over fewer than ten atoms.", "run_times": ["r²SCAN and HSE06 on the channel's crystal in our DFT code (8 atoms): 40 s on 16 vCPUs (AMD EPYC).", "melt, quench and vibrations of the glass with PET-MAD, 6 runs (98 atoms): 900 to 1,981 s each on 4 vCPUs (AMD EPYC, Intel Xeon).", "r²SCAN relaxation of the glass in our DFT code, 6 runs (98 atoms): 135 to 507 s each on 16 vCPUs (AMD EPYC, Intel Xeon).", "levels of the glass in our DFT code, once with HSE06 and twice with dielectric-dependent PBE0, 6 runs (98 atoms): 205 to 414 s each on 16 vCPUs (AMD EPYC).", "melt and quench of the insulator on the channel with PET-MAD, 10 runs (216 atoms): 1,024 to 3,684 s each on 16 vCPUs (AMD EPYC).", "r²SCAN relaxation of the stack in our DFT code, 10 runs (216 atoms): 202 to 468 s each on 16 vCPUs (AMD EPYC, Intel Xeon)."]}